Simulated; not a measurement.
{"title": "NH₂N(CH₃)₂(g) → NH₂* + N(CH₃)₂*, at two bonded surface atoms (bare Al and bare N) on AlN(11-20)", "sort": "dissociative adsorption", "process": "epitaxy on AlN from the vapour, or its doping, pretreatment or contamination", "equation": "NH₂N(CH₃)₂(g) → NH₂* + N(CH₃)₂*", "surface": "AlN(11-20): the unreconstructed a-plane. It is clean. The site is two bonded surface atoms (Al and N), which are bare. In the equation, * marks a group on the surface.", "molecules": ["1,1-dimethylhydrazine"], "series": [{"series": "dissociative adsorption, as the reaction changes (crystal: AlN; face: (11-20); cover of the other sites: none; at two bonded surface atoms (bare Al and bare N))", "what_changes": "the reaction", "here": "NH₂N(CH₃)₂(g) → NH₂* + N(CH₃)₂*"}, {"series": "dissociative adsorption, as the crystal changes (reaction: NH₂N(CH₃)₂(g) → NH₂* + N(CH₃)₂*; face: (11-20); cover of the other sites: none; site: two bonded surface atoms)", "what_changes": "the crystal", "here": "AlN, at two bonded surface atoms (bare Al and bare N)"}, {"series": "dissociative adsorption, as the face changes (reaction: NH₂N(CH₃)₂(g) → NH₂* + N(CH₃)₂*; crystal: AlN; cover of the other sites: none)", "what_changes": "the face", "here": "(11-20), at two bonded surface atoms (bare Al and bare N)"}], "method": {"slab": "The slab has 5 atomic layers, and was built at the bulk's r²SCAN+rVV10 lattice constants. Its lowest layer is held, as is the underside's ending of H. The top's reconstruction and cover were chosen, and weren't tested against others. For this record DFT relaxed all but the 32 held atoms of the slab's 96 (Al₄₀N₄₀H₁₆), in a periodic cell of 10.75 by 9.95 Å at 90° (1.07 nm²) that is 25 Å high. Any DFT that went into making the slab beforehand, as for its lattice constants, was done in our DFT code, another plane-wave PAW code.", "dft": "Plane-wave PAW DFT in VASP 6.6.1, with a cutoff of 500 eV, a 2×2 mesh of k-points shifted from Γ by 0.5 and 0.5 of a step, Gaussian smearing of 0.02 eV and a dipole correction. Each gas is one molecule in a box, at the same cutoff. The PAW datasets are VASP's Al, C_GW_new, H_GW and N_GW_new, whose projectors are applied in real space on slabs. Structures were converged on r²SCAN+rVV10's own forces, to 0.03 eV/Å unless a doubt says otherwise, by our optimiser, in which a learned potential only chooses the next point, or for some of this step's minima by a preconditioned L-BFGS on DFT's forces alone. Each energy is then a single point from a fresh start, with its total moment held at a whole number. Where a closed shell on a slab had orbitals that polarise easily, or a narrow gap, a start with opposed moments was tried too, and a triplet if that won, if the gap was narrow or, in r²SCAN+rVV10, if one atom had filled and empty levels close together. A molecule with a small gap was tried at other total moments. Other methods began from r²SCAN+rVV10's moments, and on a slab kept an open shell's total. The lowest state is given, and that search can miss a lower one. The values in HSE06-D3(BJ), rev-vdW-DF2 and RPBE are such single points on r²SCAN+rVV10's structures, and not those methods' own minima or saddles. RPBE has no dispersion term, so can put a state that dispersion binds, as it does a large adsorbed molecule, far too high. Short launches in RPBE start each run, seed its spins, and print the charges of r²SCAN+rVV10's orbitals, which they then hold still. Their energies and forces, of which VASP can warn, aren't used.", "search": "Paths were searched with the potential PET-MAD (PET-MAD-S 1.6, learned from r²SCAN without spin), with D3(BJ) added. From 2 choices of reacting atoms it relaxed 112 poses with the bonds half made, tried to climb from 16 of them to saddles, and drove the bonds from 10 other starts, and found 6 paths, repeats included. The choices were of these sorts: NH₂ goes to the Al atom and N(CH₃)₂ to the N atom; NH₂ goes to the N atom and N(CH₃)₂ to the Al atom. 3 of the lowest paths were then tried in DFT. The record gives one that runs downhill from the gas if there is one, and otherwise the lowest, preferring those without side reactions. Each saddle has a negative curvature in DFT, and was followed down on both sides. A lower path, or another reaction altogether, may exist. Any barrier between the gas and the path's start wasn't searched for in DFT.", "zero_point_terms": "They are harmonic, from the vibrations of 18 atoms at and around the reacting bonds, with all the others held. Each is for r²SCAN+rVV10's own states, and needn't suit a method whose value is between others. DFT's are from central differences of 0.03 Å, which soften the turning of an X–H, so that a free H₂'s or HF's reads up to about 200i cm⁻¹. "}, "known_errors": ["This sort of step missed our check against measurements. Against 3 measured activation energies of hydrides' and HCl's sticking on Si(001) and Ge(001), with zero-point terms added and the lowest of our mechanisms for each, r²SCAN+rVV10 was off by 0.33 eV on average (98% of their mean size), and too low in each. On the same structures the error was 0.26 eV (77%) in HSE06-D3(BJ), 0.21 eV (62%) in rev-vdW-DF2, 0.19 eV (57%) in RPBE. An apparent activation energy of sticking is only a rough measure of the saddle's energy from the gas. These checks, and any counts of repeated searches, are from calculations in our DFT code, another code. On our DFT code's structures for 81 cases, VASP's barriers and energies differed from that code's by a mean 0.016 eV in r²SCAN+rVV10 (1.4% of their mean size), by 0.009 eV or less in HSE06-D3(BJ) and RPBE (under 1%), and by 0.031 eV in rev-vdW-DF2 (3%). In the 38 quickest of 64 cases that were repeated whole, r²SCAN+rVV10's values differed by a median 0.013 eV (1%). But three of those searches ended with another path or site, and had values up to fourfold, or 1.5 eV, apart.", "In 94 random steps of this kind, a second search with two to four times the tries found a path more than 0.1 eV lower, or one with no barrier, in 6, where barriers averaged 1.0 eV. Six slower ones hadn't ended, and neither search can find a mechanism that wasn't among its routes.", "In our DFT code, a finer k-mesh moved barriers and reaction energies by under 0.01 eV on average (under 1%), and by 0.17 eV at most.", "Energies are electronic ones, extrapolated to no smearing, with no zero-point, thermal or entropy terms and no spin–orbit coupling. They hold for this slab and coverage, and the slab's size wasn't varied for this case."], "doubts": ["Some of these results are doubtful; see the notes after them."], "reacting_bonds": {"site_and_mechanism": "NH₂ goes to the N atom and N(CH₃)₂ to the Al atom", "bonds_to_form": ["N97–N7", "N98–Al10"], "bonds_to_break": ["N97–N98"]}, "outcome": "Two saddles were found on the path.", "values": [{"quantity": "barrier, with further reactions", "definition": "The energy of saddle 2 less that of intermediate 1. It's the path's largest rise from a minimum to a later saddle. It isn't that of the equation as written, since other bonds have changed too (in intermediate 1, N8–H100 formed, and C99–H100 parted).", "eV": null, "withheld_because": ["The single point of saddle 2, whose energy is the one used, lies 0.58 eV below the run that made its structure, so the two are probably in different electronic states."]}, {"quantity": "saddle's energy from the gas", "definition": "The energy of saddle 1 less that of the reactants apart. It's negative where the saddle lies below the gas's level.", "eV": {"r²SCAN+rVV10": -0.54, "HSE06-D3(BJ)": -0.13, "rev-vdW-DF2": -0.41, "RPBE": 0.56}, "agreement": "The slab's 3 methods with dispersion agree on the sign, and span 0.41 eV, or 76% of r²SCAN+rVV10's value. RPBE, without dispersion, has the opposite sign to r²SCAN+rVV10.", "zero_point_term_to_add_eV": {"r²SCAN+rVV10": -0.09}}, {"quantity": "reverse barrier, with further reactions", "definition": "The energy of saddle 1 less that of intermediate 1. It's the largest such rise on the way back from the path's end. It isn't that of the equation as written, since other bonds have changed too (in intermediate 1, N8–H100 formed, and C99–H100 parted).", "eV": {"r²SCAN+rVV10": 2.3, "HSE06-D3(BJ)": 2.62, "rev-vdW-DF2": 2.21, "RPBE": 2.28}, "agreement": "The slab's 3 methods with dispersion span 0.41 eV, or 18% of r²SCAN+rVV10's value.", "zero_point_term_to_add_eV": {"r²SCAN+rVV10": -0.05}}, {"quantity": "adsorption energy", "definition": "The energy of the path's start less that of the reactants apart. It's negative where the gas binds, before it reacts. Only places near the reacting sites were searched.", "eV": {"r²SCAN+rVV10": -2.1, "HSE06-D3(BJ)": -2.15, "rev-vdW-DF2": -1.96, "RPBE": -1.16}, "agreement": "The slab's 3 methods with dispersion agree on the sign, and span 0.19 eV, or 9% of r²SCAN+rVV10's value. RPBE, without dispersion, has the same sign as r²SCAN+rVV10.", "zero_point_term_to_add_eV": {"r²SCAN+rVV10": 0.09}}, {"quantity": "reaction energy", "definition": "The energy of the path's end less that of the reactants apart. It's negative where the step releases energy. The product is the minimum in which this path ends, and may not be the lowest.", "eV": {"r²SCAN+rVV10": -1.61, "HSE06-D3(BJ)": -1.66, "rev-vdW-DF2": -1.54, "RPBE": -0.51}, "agreement": "The slab's 3 methods with dispersion agree on the sign, and span 0.12 eV, or 7% of r²SCAN+rVV10's value. RPBE, without dispersion, has the same sign as r²SCAN+rVV10.", "zero_point_term_to_add_eV": {"r²SCAN+rVV10": 0.03}}, {"quantity": "reaction energy to the lowest product found", "definition": "The same equation's energy, to the lowest product of a separate search over sites and conformers, which a learned potential proposed and DFT relaxed. No path to that product was calculated. This case's series take this value. Its route or site, before it relaxed: NH₂ goes to the Al atom and N(CH₃)₂ to the N atom. In it N7 is bonded to N98, Al5, Al25 and Al10; Al10 is bonded to N97, N12, N24 and N7; N97 is bonded to H108, H107 and Al10; N98 is bonded to C103, C99 and N7.", "eV": {"r²SCAN+rVV10": -2.02, "HSE06-D3(BJ)": -2.04, "rev-vdW-DF2": -1.88, "RPBE": -0.71}, "agreement": "The slab's 3 methods with dispersion agree on the sign, and span 0.16 eV, or 8% of r²SCAN+rVV10's value. RPBE, without dispersion, has the same sign as r²SCAN+rVV10."}], "notes": ["Where two minima follow each other on the path, the saddle between them wasn't located. They can differ in conformation or in bonding.", "HSE06-D3(BJ)'s values, and any that build on them, are less sure for saddle 2, where r²SCAN+rVV10's gap is under 0.3 eV, since exact exchange on so few k-points can open a false gap.", "HSE06-D3(BJ)'s exact exchange is on VASP's coarser grid (PRECFOCK = Fast). "], "states": {"about": "All of these are r²SCAN+rVV10's, unless a key names another method. An atom's number is its place in the cell, and a bonded neighbour is any atom within about 1.3 times the sum of the covalent radii, which at a saddle can be a mere contact. Energies count from the surface before the step, with any arriving gas far away. An imaginary wavenumber is from DFT's curvature along a direction that the optimiser's model gave, so its size is roughly a lower limit. An atom's moment is that within its Voronoi cell. A slab's gap and edges are those of the whole thin slab at its k-points, surface states and underside included, so they aren't the material's own. Those points omit Γ, so they can overstate even the slab's gap, and serve only to compare states. Where a molecule has no bound empty level, its LUMO is a state of its box. The dipole is the whole cell's, and is positive where its positive end is on top. Bader's charges are from VASP's smooth valence density, in basins that critic2 found, and in tests lay up to 0.23 e from those of our DFT code (about 6% of Si's, and 10% of H's). ", "in_order": [{"state": "the surface before the step", "is": "a minimum", "bonded_neighbours_Å": {"N7": "Al5 1.78, Al10 1.79, Al25 1.85", "Al10": "N12 1.78, N7 1.79, N24 1.85"}, "bader_charges_e": {"N7": -2.34, "Al10": 2.34}, "gap_eV": {"r²SCAN+rVV10": 4.03, "HSE06-D3(BJ)": 4.75}, "band_edges_from_the_vacuum_eV": {"r²SCAN+rVV10": {"highest_filled": -6.06, "lowest_empty": -2.03}, "HSE06-D3(BJ)": {"highest_filled": -6.55, "lowest_empty": -1.8}}, "dipole_e_Å": 0.78}, {"state": "the arriving gas", "is": "a molecule of C₂H₈N₂", "lengths_Å": {"N97–N98": 1.43}, "bonded_neighbours_Å": {"N97": "H107 1.02, H108 1.03, N98 1.43", "N98": "N97 1.43, C99 1.45, C103 1.45"}, "bader_charges_e": {"N97": -0.8, "N98": -0.75}, "homo_lumo_gap_eV": {"r²SCAN+rVV10": 5.08, "HSE06-D3(BJ)": 5.55}}, {"state": "the path's start", "is": "a minimum", "energy_eV": -2.1, "lengths_Å": {"N97–N7": 2.92, "N98–Al10": 4.22, "N97–N98": 1.44}, "bonded_neighbours_Å": {"N7": "Al5 1.79, Al10 1.81, Al25 1.87", "Al10": "N12 1.78, N7 1.81, N24 1.85", "N97": "H107 1.04, H108 1.04, N98 1.44, Al13 1.98", "N98": "N97 1.44, C99 1.46, C103 1.46"}, "bader_charges_e": {"N7": -2.33, "Al10": 2.33, "N97": -1.1, "N98": -0.75, "sum over the atoms from the gas": -0.06}, "gap_eV": {"r²SCAN+rVV10": 3.77, "HSE06-D3(BJ)": 4.53}, "dipole_e_Å": 1.17, "other_bonds_since_the_reactants": "Al13–N97 formed"}, {"state": "saddle 1", "is": "a saddle", "energy_eV": -0.54, "lengths_Å": {"N97–N7": 2.83, "N98–Al10": 1.97, "N97–N98": 2.37}, "angles_deg": {"N98–N97–N7": 67, "N97–N98–Al10": 80}, "bonded_neighbours_Å": {"N7": "Al5 1.77, Al10 1.83, Al25 1.83", "Al10": "N7 1.83, N12 1.83, N24 1.91, N98 1.97", "N97": "H108 1.02, H107 1.02, Al13 1.95", "N98": "C99 1.42, C103 1.43, Al10 1.97"}, "bader_charges_e": {"N7": -2.31, "Al10": 2.4, "N97": -1.35, "N98": -1.2, "sum over the atoms from the gas": -0.66}, "moments_muB": {"cell": 0.0, "N12": 0.59, "N98": -0.47, "N97": -0.17}, "gap_eV": {"r²SCAN+rVV10": 0.63, "HSE06-D3(BJ)": 1.4}, "dipole_e_Å": 1.29, "other_bonds_since_the_reactants": "Al13–N97 formed"}, {"state": "intermediate 1", "is": "a minimum", "energy_eV": -2.84, "lengths_Å": {"N97–N7": 3.17, "N98–Al10": 2.03, "N97–N98": 3.6}, "bonded_neighbours_Å": {"N7": "Al5 1.77, Al10 1.83, Al25 1.83", "Al10": "N12 1.81, N7 1.83, N24 1.93, N98 2.03", "N97": "H108 1.01, H107 1.02, Al13 1.84", "N98": "C99 1.28, C103 1.46, Al10 2.03"}, "bader_charges_e": {"N7": -2.32, "Al10": 2.4, "N97": -1.6, "N98": -1.45, "sum over the atoms from the gas": -0.44}, "gap_eV": {"r²SCAN+rVV10": 2.23, "HSE06-D3(BJ)": 3.22}, "dipole_e_Å": 1.25, "other_bonds_since_the_reactants": "N8–H100 and Al13–N97 formed, and C99–H100 parted"}, {"state": "intermediate 2", "is": "a minimum", "energy_eV": -1.2, "lengths_Å": {"N97–N7": 2.74, "N98–Al10": 2.0, "N97–N98": 4.02}, "other_bonds_since_the_reactants": "Al13–N97 formed"}, {"state": "saddle 2", "is": "a saddle", "lengths_Å": {"N97–N7": 2.4, "N98–Al10": 1.89, "N97–N98": 3.63}, "angles_deg": {"N98–N97–N7": 58, "N97–N98–Al10": 57}, "imaginary_wavenumber_per_cm": 234, "bonded_neighbours_Å": {"N7": "Al5 1.85, Al25 1.88, Al10 1.90", "Al10": "N12 1.82, N98 1.89, N7 1.90, N24 1.91", "N97": "H107 1.01, H108 1.02, Al13 1.92", "N98": "C103 1.44, C99 1.44, Al10 1.89"}, "bader_charges_e": {"N7": -1.95, "Al10": 2.41, "N97": -1.32, "N98": -1.22, "sum over the atoms from the gas": -0.71}, "moments_muB": {"cell": 2.0, "N98": 0.59, "N7": 0.5, "N97": 0.42, "N12": 0.18}, "gap_eV": {"r²SCAN+rVV10": 0.24, "HSE06-D3(BJ)": 0.72}, "dipole_e_Å": 1.39, "other_bonds_since_the_reactants": "Al13–N97 formed"}, {"state": "the path's end", "is": "a minimum", "energy_eV": -1.61, "lengths_Å": {"N97–N7": 1.5, "N98–Al10": 1.84, "N97–N98": 3.08}, "bonded_neighbours_Å": {"N7": "N97 1.50, Al5 1.90, Al25 1.94, Al10 2.03", "Al10": "N12 1.81, N98 1.84, N24 1.90, N7 2.03", "N97": "H108 1.02, H107 1.03, N7 1.50, Al13 2.25", "N98": "C103 1.45, C99 1.46, Al10 1.84"}, "bader_charges_e": {"N7": -1.57, "Al10": 2.4, "N97": -1.01, "N98": -1.48, "sum over the atoms from the gas": -0.91}, "gap_eV": {"r²SCAN+rVV10": 2.3, "HSE06-D3(BJ)": 3.14}, "dipole_e_Å": 0.86, "other_bonds_since_the_reactants": "Al13–N97 formed"}]}, "structures": {"about": "Positions in Å of the reacting groups and the atoms that hold them, with the vacuum along +z. The slab is periodic in its plane, so two bonded atoms may be printed a cell apart. The minima and saddles are r²SCAN+rVV10's.", "the path's start": "Al5 4.65 2.58 13.31; N7 4.48 4.35 13.50; Al10 6.12 5.10 13.31; N12 6.26 6.86 13.48; Al13 4.56 7.54 13.50; N24 7.16 4.38 11.95; Al25 3.57 4.99 11.98; N97 3.53 6.70 14.96; N98 3.86 6.97 16.34; C99 3.43 8.32 16.65; H100 3.71 8.54 17.68; H101 3.92 9.02 15.97; H102 2.34 8.44 16.55; C103 3.18 5.99 17.18; H104 3.53 4.99 16.92; H105 3.43 6.19 18.22; H106 2.08 6.03 17.06; H107 3.76 5.70 14.75; H108 2.51 6.81 14.78", "saddle 1": "Al5 4.62 2.56 13.28; N7 4.43 4.31 13.44; Al10 6.10 5.04 13.48; N12 6.27 6.86 13.27; Al13 4.57 7.49 13.50; N24 7.14 4.39 12.01; Al25 3.56 4.98 11.98; N97 4.47 6.53 15.20; N98 6.38 5.14 15.43; C99 7.40 6.04 15.82; H100 8.38 5.63 15.50; H101 7.27 6.94 15.19; H102 7.41 6.24 16.90; C103 6.00 4.13 16.37; H104 5.02 3.72 16.09; H105 6.71 3.30 16.32; H106 5.99 4.52 17.40; H107 3.96 5.65 15.24; H108 4.59 6.93 16.12", "saddle 2": "Al5 4.62 2.54 13.33; N7 4.54 4.38 13.43; Al10 6.31 5.06 13.57; N12 6.26 6.87 13.42; Al13 4.54 7.45 13.48; N24 7.15 4.37 12.00; Al25 3.57 5.03 11.95; N97 3.75 6.23 14.73; N98 7.00 4.72 15.30; C99 7.21 5.83 16.20; H100 8.28 6.07 16.27; H101 6.70 6.72 15.83; H102 6.88 5.58 17.22; C103 7.60 3.52 15.82; H104 7.40 2.67 15.17; H105 8.68 3.66 15.96; H106 7.19 3.29 16.83; H107 4.20 5.82 15.54; H108 2.73 6.20 14.83", "the path's end": "Al5 4.61 2.61 13.35; N7 4.49 4.50 13.51; Al10 6.44 5.07 13.59; N12 6.29 6.86 13.41; Al13 4.58 7.40 13.42; N24 7.15 4.36 11.98; Al25 3.56 5.02 11.89; N97 4.05 5.51 14.51; N98 6.91 4.72 15.33; C99 7.67 5.77 16.00; H100 8.76 5.59 15.92; H101 7.44 6.74 15.55; H102 7.43 5.82 17.07; C103 7.21 3.46 15.99; H104 6.64 2.64 15.57; H105 8.29 3.20 15.90; H106 7.01 3.53 17.07; H107 4.67 5.38 15.32; H108 3.09 5.33 14.81"}, "notes_on_the_results": {"doubts": ["Intermediate 2 lies 1.63 eV above intermediate 1. No path up to it was converged, so a higher saddle may lie there.", "By intermediate 1, N8–H100 formed, and C99–H100 parted too. The equation doesn't show that, and the energies include it.", "A lower electronic state turned up at intermediate 2, and was relaxed there. The path itself was followed in a higher one.", "The total spin changes between intermediate 1 and intermediate 2. The crossing between the spin states wasn't calculated, and may lie higher or slow the step.", "The total spin changes between saddle 2 and the path's end. The crossing between the spin states wasn't calculated, and may lie higher or slow the step.", "The single point of saddle 1, whose energy is the one used, lies 0.25 eV below the run that made its structure, so the two are probably in different electronic states."]}, "run_times": ["relaxations with the learned potential PET-MAD and D3(BJ) (96 atoms): 29 s on 8 vCPUs (Intel Xeon).", "search for the step's paths with the learned potential PET-MAD and D3(BJ) (108 atoms): 2,982 s on 16 vCPUs (AMD EPYC).", "r²SCAN+rVV10 relaxation in VASP, with the learned potential PET-MAD choosing the steps, 5 runs (96 to 108 atoms): 231 to 2,200 s each on 32 vCPUs (AMD EPYC, Intel Xeon).", "r²SCAN+rVV10 single point in VASP, after a rough start in RPBE, 14 runs (96 to 108 atoms): 203 to 3,646 s each on 32 vCPUs (AMD EPYC, Intel Xeon).", "r²SCAN+rVV10 relaxation of a molecule in VASP, with the learned potential PET-MAD choosing the steps (12 atoms): 266 s on 8 vCPUs (AMD EPYC).", "r²SCAN+rVV10 single point of a molecule in VASP, after a rough start in RPBE (12 atoms): 103 s on 8 vCPUs (AMD EPYC).", "r²SCAN+rVV10 search for saddles and their ends in VASP, with the learned potential PET-MAD choosing the steps, 2 runs (108 atoms): 33,304 to 86,497 s each on 32 vCPUs (AMD EPYC).", "rev-vdW-DF2 single point of a molecule in VASP, after a rough start in RPBE (12 atoms): 57 s on 8 vCPUs (AMD EPYC).", "RPBE single point of a molecule in VASP, after a rough start in RPBE (12 atoms): 34 s on 8 vCPUs (AMD EPYC).", "HSE06-D3(BJ) single point of a molecule in VASP, after a rough start in RPBE (12 atoms): 45 s on 8 vCPUs (AMD EPYC).", "rev-vdW-DF2 single point in VASP, after a rough start in RPBE, 5 runs (96 to 108 atoms): 204 to 301 s each on 16 vCPUs (AMD EPYC, Intel Xeon).", "RPBE single point in VASP, after a rough start in RPBE, 5 runs (96 to 108 atoms): 175 to 240 s each on 16 vCPUs (AMD EPYC, Intel Xeon).", "HSE06-D3(BJ) single point in VASP, after a rough start in RPBE, 7 runs (96 to 108 atoms): 898 to 10,813 s each on 32 vCPUs (AMD EPYC, Intel Xeon).", "rev-vdW-DF2 single point in VASP, after a rough start in RPBE, 2 runs (108 atoms): 434 to 486 s each on 32 vCPUs (AMD EPYC, Intel Xeon).", "RPBE single point in VASP, after a rough start in RPBE, 2 runs (108 atoms): 271 to 326 s each on 32 vCPUs (AMD EPYC).", "r²SCAN+rVV10 force constants by finite differences in VASP, 6 runs (96 to 108 atoms): 7,335 to 19,180 s each on 32 vCPUs (AMD EPYC, Intel Xeon).", "r²SCAN+rVV10 force constants by finite differences in VASP (12 atoms): 2,396 s on 8 vCPUs (AMD EPYC).", "search for the lowest product with the learned potential PET-MAD and D3(BJ) (108 atoms): 577 s on 16 vCPUs (AMD EPYC 9755).", "r²SCAN+rVV10 relaxation in VASP, by a preconditioned L-BFGS, 3 runs (108 atoms): 711 to 1,340 s each on 32 vCPUs (AMD EPYC, Intel Xeon)."]}